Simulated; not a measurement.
{"formula": "CsTlBeF4", "space_group": "P2_1/m", "property": "band gap", "method": {"name": "HSE06, without phonons or spin–orbit coupling, but for the values that name the coupling", "program": "dft", "known_error": "In our tests on ten halides of Tl or Pb, HSE06 without spin–orbit coupling missed the measured gap by 0.3 eV on average, either way."}, "notes": ["HSE06's band edges were sought on its k-mesh, at points where the ground state's bands lie at or near their edges, and where its own levels pointed to a narrower gap. So a place that symmetry doesn't fix is usually taken from those bands, and is only rough.", "The change that spin–orbit coupling makes to the gap is from HSE06 made self-consistent with it.", "In our tests on five halides of Tl or Pb, HSE06's gap with the coupling was 0.4 to 1.0 eV narrower than the measured one.", "Coordinates of k are in the reciprocal axes of the conventional cell."], "values": {"band_gap_eV": 5.25, "gap_type": "direct", "valence_top_at": "near k = (0.5, 0.33, −0.01)", "conduction_bottom_at": "near k = (0.5, 0.33, −0.01)", "least_direct_gap_eV": 5.25, "band_gap_with_spin_orbit_eV": 5.0, "least_direct_gap_with_spin_orbit_eV": 5.0}, "structure": {"cell": {"a": 5.545, "b": 5.929, "c": 8.013, "beta": 104.33}, "sites": [["Cs", "2e", 0.2167, 0.25, 0.1145], ["Tl", "2e", 0.817, 0.25, 0.5029], ["Be", "2e", 0.3919, 0.25, 0.7244], ["F", "2e", 0.347, 0.25, 0.5209], ["F", "2e", 0.6758, 0.25, 0.8066], ["F", "4f", 0.2689, 0.0353, 0.7767]], "relaxed_in": "r²SCAN", "starting_structure": "a calculated one from the Alexandria database"}, "ground_state": {"method": "r²SCAN", "program": "dft", "energy_above_hull_meV_per_atom": 15, "band_gap_eV": 4.6, "band_gap_with_spin_orbit_eV": 4.33, "magnetic_order": "none"}, "run_times": {"this_property": ["HSE06 single point with band energies, 2 runs (14 atoms): 9 s (18 k-points, bands at 1 k-point) and 17 s (24 k-points, bands at 5 k-points) on 16 vCPUs (Intel Xeon).", "HSE06+SOC single point with band energies (14 atoms, 18 k-points, bands at 1 k-point): 56 s on 16 vCPUs (Intel Xeon).", "Together these used 22 vCPU-minutes."]}}